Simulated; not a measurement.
{"formula": "HgC10N2H8Br2", "space_group": "Cmmm", "property": "spin–orbit splittings at the band edges", "method": {"name": "r²SCAN with spin–orbit coupling", "program": "dft", "known_error": "In our tests on 11 semiconductors with no atom heavier than tellurium, r²SCAN's split-off energies were typically 5% under the measured ones (in Carrier and Wei, arXiv:cond-mat/0403409), while its gaps are usually too narrow, and its spin splittings have had only one test against measurement (Sakano et al., arXiv:1205.3005)."}, "notes": ["The bands, and so the gap, were made self-consistent with spin–orbit coupling, with no atom moved.", "The crystal has an inversion, which with time reversal keeps every level twofold, so no band's spins are split.", "Coordinates of k are in the reciprocal axes of the conventional cell.", "The remaining notes are on the crystal's structure and ground state.", "The gap in r²SCAN+rVV10 is typically 20 to 30% too narrow, by our tests."], "structure": {"cell": {"a": 11.62, "b": 12.635, "c": 3.869}, "sites": [["N", "4g", 0.1966, 0, 0], ["H", "8p", 0.0846, 0.3289, 0], ["H", "8p", 0.203, 0.1625, 0], ["Hg", "2a", 0, 0, 0], ["C", "4g", 0.4364, 0, 0], ["C", "8p", 0.1263, 0.4055, 0], ["C", "8p", 0.2452, 0.4088, 0], ["Br", "4j", 0, 0.1703, 0.5]], "relaxed_in": "r²SCAN+rVV10", "starting_structure": "a measured one from the Crystallography Open Database"}, "values": {"r²SCAN_gap_without_the_coupling_eV": 1.85, "r²SCAN_gap_with_the_coupling_eV": 1.8, "valence_top_at": "zone-boundary point k = (0, 1, 0)", "conduction_bottom_at": "near k = (0, 0.83, 0.5)", "valence_spin_splitting_meV": 0, "valence_spin_splitting_coefficient_α_eV_Å": 0, "conduction_spin_splitting_meV": 0, "conduction_spin_splitting_coefficient_α_eV_Å": 0}, "ground_state": {"method": "r²SCAN+rVV10", "program": "dft", "energy_above_hull_meV_per_atom": 251, "magnetic_order": "none"}, "notes_on_the_results": {"notes": ["Without the coupling, neither edge is a threefold level that lies clear of the other bands, so no split-off energy is given."]}, "run_times": {"this_property": ["r²SCAN single point (23 atoms, 40 k-points): 9 s on 4 vCPUs (AMD EPYC).", "r²SCAN single point (23 atoms, 150 k-points): 6 s on 16 vCPUs (AMD EPYC).", "r²SCAN single point with band energies (23 atoms, 40 k-points, bands at 47 k-points): 7 s on 16 vCPUs (AMD EPYC).", "r²SCAN single point with band energies (23 atoms, 40 k-points, bands at 12 k-points): 11 s on 4 vCPUs (AMD EPYC).", "r²SCAN+SOC single point with band energies (23 atoms, 40 k-points, with a search for the band edges over many further k-points): 12 s on 16 vCPUs (AMD EPYC).", "Together these used 8.0 vCPU-minutes."]}}